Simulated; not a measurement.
{"formula": "TaFe4Cu", "space_group": "F-43m", "property": "Bader charges", "method": {"name": "r²SCAN, with Bader's analysis of the density", "program": "our DFT code", "known_error": "In our tests on over 100 crystals, our DFT code's and VASP's mean charges of an element differed by 0.01 e in the median, and by about 0.3 e at most, in perchlorates, where our DFT code's match a calculation with all the electrons."}, "notes": ["A Bader charge is not an oxidation state: in a salt it's usually smaller, and in an alloy it also counts how the atoms share the space.", "Our own script averages the atoms' charges, and gives any maximum of the density on a bond between two like atoms of a non-metal or metalloid to those atoms.", "Electrons between the atoms, as in an electride, count as an atom's unless the density has a maximum there.", "The values leave out spin–orbit coupling.", "The remaining notes are on the crystal's structure and ground state.", "r²SCAN puts the magnetic metals Cr, Fe and Co too low in energy beside many of their compounds, so one that has been made can seem unstable, most of all where that element is among its competing phases.", "The magnetic orders were compared without spin–orbit coupling, which is strong on Ta, and can change which is lowest.", "r²SCAN can give a metal moments that are too large, or that the real one lacks, and can choose the wrong order."], "values": {"mean_charges_e": {"Ta": 1.1, "Fe": -0.23, "Cu": -0.17}, "mean_basin_volumes_Å3": {"Ta": 14.6, "Fe": 11.9, "Cu": 12.8}}, "structure": {"cell": {"a": 6.699}, "sites": [["Ta", "4a", 0, 0, 0], ["Fe", "16e", 0.6248, 0.6248, 0.6248], ["Cu", "4c", 0.25, 0.25, 0.25]], "relaxed_in": "r²SCAN", "starting_structure": "a calculated one from the Alexandria database"}, "ground_state": {"method": "r²SCAN", "program": "our DFT code", "energy_above_hull_meV_per_atom": 128, "magnetic_order": "ferrimagnetic"}, "run_times": {"this_property": ["Our DFT code, r²SCAN single point with Bader charges (6 atoms, 11×11×11 k-mesh, spin-polarised): 74 s on 4 vCPUs (AMD EPYC)."]}}